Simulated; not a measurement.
{"formula": "BiCrPoO6", "space_group": "P-31c", "property": "relaxed structure and formation energy", "method": {"name": "r²SCAN", "program": "dft", "known_error": "On oxides and halides in our tests, it missed measured formation enthalpies by 0.07 eV per atom and volumes by 1% on average."}, "notes": ["DFT took every step of the relaxation. No distortion of lower symmetry was looked for, except any that an order of spins or orbitals brings, so the crystal may be unstable against one.", "The values with spin–orbit coupling rest on a further run, with no atom moved and the spins started along c. All the others leave it out. In our tests on four compounds of Pb, formation energies lay 0.12 eV per atom below measured enthalpies on average without the coupling, and 0.03 below with it.", "The hull is built from a list of measured and predicted phases of these elements, in the same method. Most of those were relaxed by a learned potential and then loosely by DFT, which in a few left the potential's cell as it was.", "In our tests the cohesive energies of 22 transition metals missed by 0.4 eV per atom on average, and a compound carries its elements' errors in proportion.", "Without spin–orbit coupling, which lowers free atoms of Tl, Pb, Bi and Po, the cohesive energy is too high.", "The density takes Po's mass number as 209.", "Our list of phases has no other structure of this formula, so none was compared.", "Nearly all the compounds of Po from which the hull is built are copies of like elements' compounds, so a missing competing phase is likelier than usual.", "Polonium has no stable isotope, so this crystal is radioactive.", "Its gap is called direct or indirect in the zone of the magnetic cell, which is twice as large as the crystal's primitive cell and folds its bands.", "Without spin–orbit coupling, the gap in r²SCAN of a compound of Pb, Bi or Po can be far wider than the real one, as it is in PbTe and Bi₂Te₃.", "r²SCAN can choose the wrong magnetic order, or give one to a crystal that really has none."], "caution": "Some of these results are doubtful; see the notes after them.", "values": {"formation_energy_eV_per_atom": -1.375, "energy_above_hull_meV_per_atom": 146, "cohesive_energy_eV_per_atom": 4.15, "band_gap_eV": 0.46, "gap_is_direct": false, "least_direct_gap_eV": 0.51, "density_g_per_cm3": 7.76, "volume_Å3_per_atom": 13.45, "magnetic_order": "antiferromagnetic", "kind_of_order_is_decided_in_this_method": true, "net_moment_μB_per_formula_unit": 0.0, "formation_energy_with_spin_orbit_eV_per_atom": -1.236, "band_gap_with_spin_orbit_eV": 0.45, "dimensions_of_bonding": 3, "is_polar": false, "nearest_neighbours_Å": {"Cr–O": 1.95, "Po–O": 2.09, "Bi–O": 2.38}, "neighbours": {"Bi": "6 O at 2.38 Å [BiO₆ octahedron]", "Cr": "6 O at 1.95 Å [CrO₆ octahedron, angles 85 to 92°]", "Po": "6 O at 2.09 Å [PoO₆ octahedron, angles 78 to 95°]", "O": "1 Cr at 1.95 Å, 1 Po at 2.09 Å (Cr–O–Po 99°) and 1 Bi at 2.38 Å"}, "shortest_distances_of_other_pairs_Å": {"Cr–Po": 3.07, "Bi–Cr": 3.94, "Bi–Po": 3.94}, "lowest_mixture_of_other_formulas": [{"formula": "Bi6Cr2O15", "space_group": "Ccc2", "share_of_atoms": 0.383, "formation_energy_eV_per_atom": -1.559, "structure_is_from": "the Materials Project"}, {"formula": "PoO2", "space_group": "Pbca", "share_of_atoms": 0.333, "formation_energy_eV_per_atom": -1.09, "structure_is_by_analogy": true}, {"formula": "CrO2", "space_group": "P4_2/mnm", "share_of_atoms": 0.167, "formation_energy_eV_per_atom": -2.185, "structure_is_from": "the Materials Project"}, {"formula": "Bi2Cr4O15", "space_group": "P-1", "share_of_atoms": 0.117, "formation_energy_eV_per_atom": -1.683}], "energy_above_that_mixture_meV_per_atom": 146}, "structure": {"cell": {"a": 5.32, "c": 9.877}, "sites": [["Bi", "2b", 0, 0, 0], ["Cr", "2c", "1/3", "2/3", 0.25], ["Po", "2d", "2/3", "1/3", 0.25], ["O", "12i", -0.0209, 0.3531, 0.6392]], "relaxed_in": "r²SCAN", "before_relaxation": {"source": "a guess, made by putting other elements into another crystal's structure, with its cell estimated from like compounds, by learned potentials and a fit to DFT's volumes", "space_group": "P-31c", "cell": {"a": 5.398, "c": 9.531}, "sites": [["Bi", "2b", 0, 0, 0], ["Cr", "2c", "1/3", "2/3", 0.25], ["Po", "2d", "2/3", "1/3", 0.25], ["O", "12i", 0.0074, 0.3728, 0.6424]]}}, "notes_on_the_results": {"notes": ["Through its 6 O, Bi shares corners with 6 Cr and 6 Po. Through its 6 O, Cr shares edges with 3 Po, and corners with 6 Bi. Through its 6 O, Po shares edges with 3 Cr, and corners with 6 Bi.", "The formation energy is relative to rhombohedral Bi, antiferromagnetic bcc Cr, simple cubic Po and O₂ molecules.", "The PoO₂ in the mixture lies 73 meV per atom below a measured form, which is in space group Fm-3m (COD 1534201).", "The relaxed crystal is itself among the listed phases, one built by analogy with a form of BiCrTeO₆.", "A non-collinear magnetic order, of which none was calculated, is likely to be lower.", "In its magnetic order, a distortion shifts atoms by up to 0.01 Å, which is averaged out in the structure that is given.", "Spin–orbit coupling changes the gap by at most a third, and on average narrows the direct gaps by under a third of the least one, so the bands are taken not to be inverted by it. Its band edges weren't searched for again with spin–orbit coupling, so its gap with that may be too wide."]}, "run_times": {"relaxation_and_ground_state": ["r²SCAN single point, 6 runs (18 atoms): from 12 s (75 k-points, light settings) to 56 s (96 k-points, spin-polarised, light settings) on 4 vCPUs (Intel Xeon), summing to 3.7 min.", "r²SCAN single point, 7 runs (spin-polarised): from 22 s (36 atoms, 54 k-points, light settings) to 1.8 min (36 atoms, 96 k-points) on 16 vCPUs (Intel Xeon), summing to 6.4 min.", "r²SCAN relaxation, 4 runs: from 55 s (18 atoms, 196 k-points, spin-polarised, 3 steps) to 7.4 min (36 atoms, 48 k-points, spin-polarised, 9 steps) on 16 vCPUs (Intel Xeon), summing to 13 min.", "r²SCAN single point with band energies, 3 runs (36 atoms, spin-polarised): from 89 s (36 k-points, bands at 10 k-points) to 5.0 min (96 k-points, bands at 174 k-points) on 16 vCPUs (Intel Xeon), summing to 11 min.", "r²SCAN+SOC single point with band energies (36 atoms, 36 k-points, bands at 10 k-points): 11 min on 16 vCPUs (Intel Xeon).", "Together these used 11 vCPU-hours."]}}